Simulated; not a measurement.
{"title": "HCl splitting its H–Cl bond, from starts over Al and O, on amorphous Al₂O₃ with 7.2 OH per nm²", "sort": "an etchant's dissociation", "process": "chemical etching, by neutral molecules or atoms in a vacuum, with no ions, light or solvent", "equation": "the surface + HCl(g) → Cl (held as an anion, with a Bader charge of -0.8, near the surface but with no covalent bond to it) + H (on 1 OH), with the surface's O69–H108 formed, and O79–H108 parted", "notation": "A star marks an atom that is bound to the rest of the solid, a dot a dangling bond, and (g) one molecule or atom in the gas.", "surface": "amorphous Al₂O₃ with 7.2 OH per nm².", "molecules": ["HCl, hydrogen chloride"], "series": [{"series": "A molecule parts over two of the surface's atoms (the proton's relay: none; the surface: amorphous Al₂O₃ with 7.2 OH per nm²; the atoms to which its halves are drawn: Al and O)", "what_changes": "the etchant", "here": "HCl"}, {"series": "A molecule parts over two of the surface's atoms (the etchant: HCl; the proton's relay: none; the atoms to which its halves are drawn: a cation and O)", "what_changes": "the surface and its site", "here": "amorphous Al₂O₃ with 7.2 OH per nm²; Al and O"}], "method": {"slab": "The slab was cut from a glass that the learned potential PET-MAD-S 1.6 quenched from the melt, and that r²SCAN+rVV10 relaxed to zero stress. Its lower part is held, and carries three split water molecules. That potential placed the water, and annealed the slab, and r²SCAN+rVV10 then chose among several forms. For this record DFT relaxed all but the 52 held atoms of the slab's 111 (Al₃₆H₁₄O₆₁), in a periodic cell of 10.36 by 10.70 Å at 90° (1.11 nm²) that is 25 Å high.", "dft": "Plane-wave PAW DFT, with a cutoff of 540 eV (around which the plane waves fade out), the Γ point alone, Gaussian smearing of 0.01 eV and a dipole correction. Each gas is one molecule in a box, at the same cutoff. Structures were converged on r²SCAN+rVV10's own forces, to 0.03 eV/Å unless a doubt says otherwise, by our optimiser, in which a learned potential only chooses the next point. Each energy is then a single point with a search for lower electronic states, magnetic ones included. The values in HSE06-D3(BJ), rev-vdW-DF2, RPBE and ωB97M-V are such single points on r²SCAN+rVV10's structures, and not those methods' own minima or saddles. RPBE has no dispersion term, so can put a state that dispersion binds, as it does a large adsorbed molecule, far too high.", "search": "Paths were searched with the potential PET-MAD (PET-MAD-S 1.6, learned from r²SCAN without spin), with D3(BJ) added. From 16 choices of reacting atoms it relaxed 176 poses with the bonds half made, tried to climb from 26 of them to saddles, and drove the bonds from 16 other starts, and found 22 paths, repeats included. The choices were of these sorts: over two bonded atoms; over two atoms that aren't bonded. 7 of the lowest paths were then tried in DFT. The record gives one that runs downhill from the gas if there is one, and otherwise the lowest, preferring those without side reactions. A lower path, or another reaction altogether, may exist. Any barrier between the gas and the path's start wasn't searched for in DFT. Beside those counts, a second search from 37 new starts, with another learned potential, offered DFT two further paths. The path that is given came from it.", "zero_point_terms": "They are harmonic, from the vibrations of 15 atoms at and around the reacting bonds, with all the others held.", "warnings": "The optimiser's points go through the program's interface for dynamics, which can warn of a trajectory's energy whenever the search jumps to an unrelated structure. A real change of electronic state at a given structure shows against its single point, and is then listed as a doubt."}, "known_errors": ["This sort of step hasn't been checked against measurements. Where 17 saddles from the same search were set against experiments, mostly for small molecules on silicon and metals, r²SCAN+rVV10's energy from the gas was off by 0.38 eV on average (70% of their mean size), and too low in 16.", "In a random 44 steps with a whole barrier, a harder search from another seed moved that by a mean 0.04 eV (3%), and lowered no highest saddle by over 0.05 eV, but in two it found only a barrier 0.3 or 0.5 eV (5 or 48%) higher. Of eight with a partial or stray path, it lowered one by 1.05 eV (75% of those barriers' mean). Of 11 with no barrier, it gave a saddle in one. ", "Energies are electronic ones, extrapolated to no smearing, with no zero-point, thermal or entropy terms and no spin–orbit coupling. They hold for this slab and coverage, and the slab's size wasn't varied for this case."], "doubts": ["This is one patch of 1.1 nm² of one glass, whose sites differ from each other and from other patches'.", "Some of these results are doubtful; see the notes after them."], "reacting_bonds": {"mechanism_searched": "The molecule's Cl is drawn towards Al, but may end elsewhere. Its H is drawn towards O, but may end elsewhere.", "site_and_mechanism": "over two bonded atoms", "bonds_to_break": ["Cl112–H113"], "pairs_that_the_search_drew_together": ["Al84–Cl112", "O77–H113"]}, "outcome": "No barrier was found along this path. DFT followed it downhill to the reacted state. It starts 0.30 eV below the reactants apart, with the gas's nearest atom 2.3 Å from one of the surface's. The gas can also stay whole, as the adsorbed complex, and the barrier from that is unknown.", "values": [{"quantity": "barrier from the path's start to its end", "definition": "No saddle was found, in r²SCAN+rVV10. The other methods didn't test that.", "eV": {"r²SCAN+rVV10": 0.0}}, {"quantity": "adsorption energy", "definition": "The energy of the adsorbed complex less that of the reactants apart. It's negative where the gas binds, before it reacts. Only places near the reacting sites were searched.", "eV": {"r²SCAN+rVV10": -0.53, "HSE06-D3(BJ)": -0.53, "rev-vdW-DF2": -0.48, "RPBE": -0.09, "ωB97M-V": -0.46}, "agreement": "The slab's 4 methods with dispersion agree on the sign, and span 0.07 eV, or 13% of r²SCAN+rVV10's value. RPBE, without dispersion, has the same sign as r²SCAN+rVV10.", "zero_point_term_to_add_eV": {"r²SCAN+rVV10": 0.05}}, {"quantity": "reaction energy", "definition": "The energy of the path's end less that of the reactants apart. It's negative where the step releases energy. The product is the minimum in which this path ends, and may not be the lowest.", "eV": {"r²SCAN+rVV10": -1.33, "HSE06-D3(BJ)": -1.35, "rev-vdW-DF2": -1.1, "RPBE": -0.51, "ωB97M-V": -1.31}, "agreement": "The slab's 4 methods with dispersion agree on the sign, and span 0.25 eV, or 19% of r²SCAN+rVV10's value. RPBE, without dispersion, has the same sign as r²SCAN+rVV10.", "zero_point_term_to_add_eV": {"r²SCAN+rVV10": 0.16}}], "notes": ["DFT's first path had no barrier, and ended on the surface, before anything left, at -1.33 eV from the reactants apart in r²SCAN+rVV10. It then tried the proposed paths whose products the potential put lower. That gave a path whose saddles and end reach -0.08 eV, and whose end, which may be no minimum or may have reacted further, lies at -0.08 eV. It was less sound or not clearly better, so this record gives the first. The first's end lies at -1.33 eV."], "states": {"about": "All of these are r²SCAN+rVV10's, unless a key names another method. An atom's number is its place in the cell, and a bonded neighbour is any atom within about 1.3 times the sum of the covalent radii, which at a saddle can be a mere contact. Energies count from the surface before the step, with any arriving gas far away. Stiff vibrations are the harmonic ones above 1300 cm⁻¹, of the atoms around the reacting bonds alone. A slab's gap and edges are those of the whole thin slab at its k-points, surface states and underside included, so they aren't the material's own. Where a molecule has no bound empty level, its LUMO is a state of its box. The dipole is the whole cell's, and is positive where its positive end is on top.", "in_order": [{"state": "the surface before the step", "is": "a minimum", "stiff_vibrations_per_cm": [1420, 2184, 3878, 3899], "bonded_neighbours_Å": {"O77": "Al84 1.76, Al63 1.85, Al75 1.86", "Al84": "O103 1.74, O77 1.76, O87 1.79, O100 1.83"}, "bader_charges_e": {"O77": -1.71, "Al84": 2.58}, "gap_eV": {"r²SCAN+rVV10": 4.59, "HSE06-D3(BJ)": 5.68}, "band_edges_from_the_vacuum_eV": {"r²SCAN+rVV10": {"highest_filled": -6.72, "lowest_empty": -2.14}, "HSE06-D3(BJ)": {"highest_filled": -7.6, "lowest_empty": -1.92}}, "dipole_e_Å": -0.24}, {"state": "the arriving gas", "is": "a molecule of HCl", "lengths_Å": {"Cl112–H113": 1.28}, "stiff_vibrations_per_cm": [2974], "bonded_neighbours_Å": {"Cl112": "H113 1.28", "H113": "Cl112 1.28"}, "bader_charges_e": {"Cl112": -0.29, "H113": 0.29}, "homo_lumo_gap_eV": {"r²SCAN+rVV10": 7.77, "HSE06-D3(BJ)": 8.29}}, {"state": "the adsorbed complex", "is": "a minimum off the path, the lowest that was found with the gas whole, which may lie at another site", "energy_eV": -0.53, "lengths_Å": {"Cl112–H113": 1.32, "H113–O71": 1.74, "H113–Al88": 2.82}, "stiff_vibrations_per_cm": [1428, 2129, 2379, 3870, 3893], "bonded_neighbours_Å": {"O71": "H102 0.99, Al89 1.88, Al88 1.91", "Al88": "O61 1.80, O82 1.85, O71 1.91, O50 1.93, O56 1.97, O70 1.99", "Cl112": "H113 1.32", "H113": "Cl112 1.32"}, "bader_charges_e": {"O71": -1.49, "Al88": 2.6, "Cl112": -0.44, "H113": 0.4, "sum over the atoms from the gas": -0.04}, "gap_eV": {"r²SCAN+rVV10": 4.44, "HSE06-D3(BJ)": 5.56}, "dipole_e_Å": -0.47}, {"state": "the path's start", "is": "no minimum, but the point from which DFT's free relaxation began, as the potential's search placed it", "energy_eV": -0.3, "lengths_Å": {"Cl112–H113": 1.29, "Al84–Cl112": 5.34, "O77–H113": 4.47}}, {"state": "the path's end", "is": "a minimum", "energy_eV": -1.33, "lengths_Å": {"Cl112–H113": 1.88, "Al84–Cl112": 5.06, "O77–H113": 2.97}, "stiff_vibrations_per_cm": [1370, 2721, 3135, 3865, 3888], "bonded_neighbours_Å": {"O77": "Al84 1.75, Al75 1.83, Al63 1.89", "Al84": "O103 1.74, O77 1.75, O87 1.80, O100 1.84", "Cl112": "none", "H113": "O106 1.02"}, "bader_charges_e": {"O77": -1.71, "Al84": 2.58, "Cl112": -0.75, "H113": 0.63, "sum over the atoms from the gas": -0.12}, "gap_eV": {"r²SCAN+rVV10": 4.46, "HSE06-D3(BJ)": 5.56}, "dipole_e_Å": -0.2, "other_bonds_since_the_reactants": "O69–H108 and O106–H113 formed, and O79–H108 parted"}]}, "structures": {"about": "Positions in Å of the reacting groups and the atoms that hold them, with the vacuum along +z. The minima and saddles are r²SCAN+rVV10's. The slab is periodic in its plane, so two bonded atoms may be printed a cell apart.", "the path's start": "Al63 10.77 1.20 13.72; Al75 9.20 2.50 15.89; O77 9.42 0.91 14.95; Al84 8.14 -0.06 15.67; O87 6.71 -0.70 14.80; O100 7.66 1.54 16.42; O103 8.59 -1.31 16.79; O106 10.18 2.47 17.32; Cl112 11.49 0.25 19.82; H113 11.00 1.21 19.12", "the path's end": "Al63 10.77 1.26 13.71; Al75 9.05 2.50 15.50; O77 9.40 0.79 14.94; Al84 8.04 -0.07 15.63; O87 6.60 -0.74 14.78; O100 7.53 1.61 16.17; O103 8.41 -1.28 16.83; O106 9.99 2.58 17.13; Cl112 12.69 1.63 16.71; H113 10.93 2.20 17.07"}, "notes_on_the_results": {"doubts": ["By the path's end, O79–H108 parted too. The search didn't ask for that, and the energies include it."]}, "run_times": ["search for the step's paths with the learned potential PET-MAD and D3(BJ) (113 atoms): 3,556 s on 16 vCPUs (Intel Xeon).", "starts for a second search with the learned potential PET-MAD and D3(BJ) (113 atoms): 324 s on 8 vCPUs (Intel Xeon).", "searches for saddles and their ends with a learned potential, and not DFT (113 atoms): 78 s on one shared H100.", "single points on a second search's paths with the learned potential PET-MAD and D3(BJ) (113 atoms): 159 s on 4 vCPUs (AMD EPYC).", "r²SCAN+rVV10 relaxation, with the learned potential PET-MAD choosing the steps, 7 runs (111 to 113 atoms): 42 to 230 s each on 16 vCPUs (AMD EPYC, Intel Xeon, Intel Xeon 6975P-C).", "r²SCAN+rVV10 single point, with a search for lower electronic states, 11 runs (111 to 113 atoms): 35 to 120 s each on 16 vCPUs (AMD EPYC, AMD EPYC 9755, Intel Xeon, Intel Xeon 6975P-C, Intel Xeon Platinum 8488C).", "r²SCAN+rVV10 relaxation of a molecule in the DFT code, with the learned potential PET-MAD choosing the steps (2 atoms): 11 s on 8 vCPUs (AMD EPYC).", "r²SCAN+rVV10 single point of a molecule in the DFT code, with a search for lower electronic states (2 atoms): 15 s on 8 vCPUs (AMD EPYC).", "r²SCAN+rVV10 search for saddles and their ends in the DFT code, with the learned potential PET-MAD choosing the steps, 2 runs (113 atoms): 739 to 1,749 s each on 16 vCPUs (AMD EPYC).", "search for the lowest product with the learned potential PET-MAD and D3(BJ) (113 atoms): 758 s on 16 vCPUs (AMD EPYC).", "rev-vdW-DF2 single point, with a search for lower electronic states, 3 runs (111 to 113 atoms): 36 to 47 s each on 16 vCPUs (AMD EPYC, Intel Xeon).", "RPBE single point, with a search for lower electronic states, 3 runs (111 to 113 atoms): 15 to 30 s each on 16 vCPUs (AMD EPYC, Intel Xeon).", "HSE06-D3(BJ) single point, with a search for lower electronic states, 2 runs (113 atoms): 170 to 947 s each on 16 vCPUs (AMD EPYC, Intel Xeon).", "ωB97M-V single point, with a search for lower electronic states, 2 runs (113 atoms): 701 to 798 s each on 16 vCPUs (AMD EPYC 9755, Intel Xeon).", "rev-vdW-DF2 single point of a molecule in the DFT code, with a search for lower electronic states (2 atoms): 12 s on 8 vCPUs (AMD EPYC).", "RPBE single point of a molecule in the DFT code, with a search for lower electronic states (2 atoms): 6 s on 8 vCPUs (AMD EPYC).", "HSE06-D3(BJ) single point of a molecule in the DFT code, with a search for lower electronic states (2 atoms): 14 s on 8 vCPUs (AMD EPYC).", "ωB97M-V single point of a molecule in the DFT code, with a search for lower electronic states (2 atoms): 33 s on 8 vCPUs (AMD EPYC).", "HSE06-D3(BJ) single point, with a search for lower electronic states (111 atoms): 11 s on one H200.", "ωB97M-V single point, with a search for lower electronic states (111 atoms): 21 s on one H200.", "rev-vdW-DF2 single points on 2 structures in the DFT code, with a search for lower electronic states (113 atoms): 60 s on 16 vCPUs (AMD EPYC).", "RPBE single points on 2 structures in the DFT code, with a search for lower electronic states (113 atoms): 107 s on 16 vCPUs (Intel Xeon).", "HSE06-D3(BJ) single points on 2 structures in the DFT code, with a search for lower electronic states (113 atoms): 400 s on 16 vCPUs (Intel Xeon).", "ωB97M-V single points on 2 structures in the DFT code, with a search for lower electronic states (113 atoms): 1,095 s on 16 vCPUs (Intel Xeon 6975P-C).", "r²SCAN+rVV10 force constants by finite differences in the DFT code, 5 runs (111 to 113 atoms): 495 to 1,099 s each on 16 vCPUs (AMD EPYC, Intel Xeon 6975P-C).", "r²SCAN+rVV10 force constants by finite differences in the DFT code (2 atoms): 27 s on 8 vCPUs (AMD EPYC)."]}